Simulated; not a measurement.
{"formula": "CaPaAsO2", "space_group": "I4mm", "property": "refractive index and optical absorption", "method": {"name": "r²SCAN by independent particles, moved to HSE06's gap, without excitons, local fields, phonons or spin–orbit coupling", "program": "dft", "known_error": "In our tests on 54 crystals with direct gaps over 1.2 eV, it missed the refractive index measured below the gap by 3% on average, while Abbe numbers were about a quarter too high, and absorption near the edge was often only half the measured."}, "notes": ["If p, d or f levels of Pa form a band edge, spin–orbit coupling mixes them, which can shrink the spread between polarisations. r²SCAN misplaces the f levels of Pa, so the transitions from or to them are unreliable.", "The onsets share the error of HSE06's gap. In our three tests on gaps that end in an empty f level, HSE06 without spin–orbit coupling lay 0 to 1.1 eV above the measured optical gap.", "The remaining notes are on the crystal's structure and ground state.", "Few compounds of Pa have been made, so a missing competing phase is likelier than usual.", "The ground state's two gaps alone don't show whether spin–orbit coupling has inverted the bands.", "Where empty 5f levels set the gap, that in r²SCAN can be far narrower than a hybrid functional's, and we haven't tested it against measurement.", "With spin–orbit coupling a gap in r²SCAN is usually too narrow, unless the bands are inverted, so it needn't be nearer the real one than the gap without."], "caution": "Some of these results are doubtful; see the notes after them.", "structure": {"cell": {"a": 3.8, "c": 12.187}, "sites": [["Ca", "2a", 0, 0, 0], ["Pa", "2a", 0, 0, 0.2984], ["As", "2a", 0, 0, 0.6604], ["O", "4b", 0, 0.5, 0.3882]], "relaxed_in": "r²SCAN", "starting_structure": "a calculated one from the Alexandria database"}, "values": {"refractive_index_at_long_wavelengths": 3.53, "electronic_permittivity": 12.7, "refractive_index_at_589_nm": 3.85, "refractive_index_at_589_nm_by_polarisation": {"across c": 3.87, "along c": 3.81}, "birefringence_at_long_wavelengths": 1.03, "birefringence_at_589_nm": 0.063, "abbe_number": null, "onset_of_direct_absorption_at_1_per_μm_eV": 0.87, "onset_above_band_gap_eV": 0.14, "onset_of_direct_absorption_at_10_per_μm_eV": 1.36, "direct_absorption_at_589_nm_per_μm": 39, "efficiency_of_an_ideal_solar_cell_0.5_μm_thick_by_direct_absorption_percent": 21.9}, "ground_state": {"method": "r²SCAN", "program": "dft", "energy_above_hull_meV_per_atom": 35, "magnetic_order": "none"}, "notes_on_the_results": {"notes": ["Every transition is moved up by 0.35 eV, which makes the least direct gap 0.87 eV, as in HSE06. The band gap in HSE06 is 0.74 eV, and without phonons nothing is absorbed between the two.", "The transition across r²SCAN's least direct gap, at Γ, is allowed: its Kane energy 2|p|²/m is 1.19 eV, as a mean over polarisations (1.8 across c and 0.00 along c). That is summed over the 2 transitions within about 0.03 eV of the lowest.", "Some polarisation reaches 1 per μm at 0.87 eV, and at 1.59 eV all of them do, a spread of 0.71 eV. By axis, it is first reached at 0.87 eV across c and 1.59 eV along c.", "Up to 8 eV, the mean ε₂, smoothed by 0.1 eV, has peaks of 6.7 at 1.0 eV, 15 at 2.3 eV and 9.3 at 6.2 eV.", "Light of 589 nm lies above the direct gap, so the index there is the real part of a complex one, which we haven't tested and which can change fast with the wavelength. The mean index doesn't rise from 656 nm to 486, where it is 4.21 and 2.73, so it has no Abbe number.", "The mean indices, the absorption, its onsets and the efficiency are from n and k averaged over the three principal polarisations, whose permittivities are the eigenvalues of the complex tensor. The electronic permittivity is the mean of those eigenvalues in the static limit, and so needn't be the mean index squared. At 589 nm the three polarisations have indices of 3.81, 3.87 and 3.87, and coefficients 4πk/λ of 17, 51 and 51 per μm. Where the polarisations differ much, a real film or powder can be far from their mean, depending on its grains' size and orientation.", "Sunlight (AM1.5G) offers 58.4 mA/cm² above the band gap of 0.74 eV, of which a film 500 nm thick on a mirror, with no reflection at its front, absorbs 52.1 by direct transitions. With only the radiative loss of a perfect absorber with that gap, a film's efficiency would be 21.9%.", "Spin–orbit coupling, which is left out, narrows the least direct gap by 0.24 eV, and may move the onsets by as much. A solar cell's efficiency could be far from this one."]}, "run_times": {"this_property": ["HSE06 single point with band energies (5 atoms, 147 k-points, bands at 4 k-points): 25 s on 16 vCPUs (Intel Xeon).", "HSE06 single point (5 atoms, 147 k-points): 14 s on 16 vCPUs (Intel Xeon).", "r²SCAN single point with independent-particle optics (5 atoms, 400 k-points, 200-point k-mesh for the optics, 61 bands, k·p interpolation between the k-points): 19 s on 4 vCPUs (Intel Xeon).", "r²SCAN single point with independent-particle optics (5 atoms, 400 k-points, 1 k-point for the optics, 25 empty bands): 14 s on 4 vCPUs (Intel Xeon).", "Together these used 13 vCPU-minutes."]}}